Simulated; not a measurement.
{"formula": "Y2B4C", "space_group": "Immm", "property": "plasma frequency and Fermi velocity", "method": {"name": "r²SCAN", "program": "The DFT code and BoltzTraP2 26.3.1", "known_error": "In our tests on 28 metals, its plasma frequencies missed the measured ones by 13% in the median and were mostly too high, most of all in the magnets Fe and FeSn, at 1.7 and 2.6 times the measured."}, "notes": ["BoltzTraP2 interpolated the bands from 1031 irreducible k-points. The sums over the Fermi surface are at 300 K, without spin–orbit coupling. The plasma frequency is Drude's, unscreened. All electrons are taken to have one mean free path λ, which isn't calculated. Correlations that make electrons heavier are left out."], "values": {"plasma_frequency_eV": 4.43, "rms_fermi_velocity_1e5_m_per_s": 6.3, "resistivity_times_mean_free_path_1e-16_ohm_m2": 17.2, "lowest_plasma_frequency_eV": 3.75, "highest_plasma_frequency_eV": 4.96, "resistivity_times_mean_free_path_along_best_axis_1e-16_ohm_m2": 13.6, "resistivity_times_mean_free_path_along_worst_axis_1e-16_ohm_m2": 22.7}, "structure": {"cell": {"a": 3.282, "b": 6.583, "c": 7.549}, "sites": [["Y", "4i", 0, 0, 0.2336], ["B", "4g", 0, 0.3661, 0], ["B", "4h", 0, 0.2735, 0.5], ["C", "2b", 0, 0.5, 0.5]], "relaxed_in": "r²SCAN", "starting_structure": "a calculated one, made by putting other elements into a structure from the Materials Project or the Crystallography Open Database and relaxing it with the learned potential PET-OMat"}, "ground_state": {"method": "r²SCAN", "program": "dft", "energy_above_hull_meV_per_atom": 0, "magnetic_order": "none"}, "notes_on_the_results": {"notes": ["The plasma frequency is 4.96 eV along a, 4.51 along c and 3.75 along b, with a root mean square of 4.43. On their own k-mesh, these sums have 0.22 states per eV and atom at the Fermi level.", "The resistivity times λ is 13.6 × 10⁻¹⁶ Ω m² along a, 17.5 along c and 22.7 along b, with a harmonic mean of 17.2."]}, "run_times": {"this_property": ["r²SCAN single point with band energies (7 atoms, 576 k-points, bands at 154 k-points): 10 s on 4 vCPUs (AMD EPYC).", "r²SCAN single point with band energies, 4 runs (7 atoms, 576 k-points): from 6 s to 8 s (both of those: bands at 320 k-points) on 16 vCPUs (AMD EPYC), summing to 29 s.", "BoltzTraP2, band interpolation and Boltzmann transport, 3 runs (7 atoms, 2 bands): from 7 s (154 irreducible k-points) to 10 s (1,031 irreducible k-points) on 4 vCPUs (AMD EPYC), summing to 25 s.", "Together these used 10 vCPU-minutes."]}}